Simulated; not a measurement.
{"formula": "Y2Si2O7", "space_group": "C2/m", "property": "band gap under pressure", "method": {"name": "r²SCAN, from cells of slightly less and more volume with the shape and atoms relaxed, at 0 K", "program": "dft", "known_error": "In our tests of r²SCAN on nine mostly stiff crystals without moments, the gap's dE/d ln V was on average 1.0 eV from the measured one and its dE/dP 7 meV per GPa, though a soft crystal's error per GPa can be many times that."}, "notes": ["The remaining notes are on the crystal's structure and ground state.", "The gap in r²SCAN is typically 20 to 30% too narrow, by our tests."], "structure": {"cell": {"a": 6.884, "b": 8.992, "c": 4.733, "beta": 101.81}, "sites": [["Y", "4g", 0, 0.3066, 0], ["Si", "4i", 0.2178, 0, 0.4127], ["O", "2c", 0, 0, 0.5], ["O", "4i", 0.3798, 0, 0.7143], ["O", "8j", 0.2357, 0.1489, 0.2224]], "relaxed_in": "r²SCAN", "starting_structure": "a measured one from the Crystallography Open Database"}, "values": {"gap_slope_with_pressure_meV_per_GPa": 23.6, "gap_slope_with_log_volume_eV": -3.42, "least_direct_gap_slope_with_log_volume_eV": -3.42, "hydrostatic_bulk_modulus_GPa": 145}, "measured": ["Measured on Y2Si2O7 (γ, P21/c): bulk modulus 112 GPa (ceramic)."], "ground_state": {"method": "r²SCAN", "program": "dft", "energy_above_hull_meV_per_atom": 0, "band_gap_eV": 5.45, "magnetic_order": "none"}, "notes_on_the_results": {"notes": ["With 2% less and more volume (steps of 0.02 in ln V), and the shape and atoms relaxed, the pressure changes by +2.97 and −2.82 GPa, which is a bulk modulus of 145 GPa. Each 1% of volume changes a by 0.20%, b by 0.47% and c by 0.38%, and the angles too.", "The r²SCAN gap changes by +65 meV when squeezed and by −72 meV when stretched, so dE/d ln V is −3.42 eV and dE/dP is 23.6 meV per GPa.", "The gap stays direct, so the least direct gap has nearly the same slope."]}, "run_times": {"this_property": ["r²SCAN relaxation in a fixed cell, 7 runs (11 atoms, 288 k-points): from 9 s (4 steps) to 28 s (6 steps) on 16 vCPUs, summing to 1.9 min.", "r²SCAN single point with band energies, 3 runs (11 atoms, 75 k-points, bands at 74 k-points): 16 to 17 s each on 4 vCPUs, summing to 49 s.", "Together these used 34 vCPU-minutes."]}}